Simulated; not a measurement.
{"formula": "C12H10Br2FeN2O6", "space_group": "P2_1/c", "property": "Bader charges", "method": {"name": "r²SCAN+rVV10, with Bader's analysis of the density", "program": "our DFT code", "known_error": "In our tests on over 100 crystals, our DFT code's and VASP's mean charges of an element differed by 0.01 e in the median, and by about 0.3 e at most, in perchlorates, where our DFT code's match a calculation with all the electrons."}, "notes": ["Sites are numbered by element in the order of the structure's list, and are given only where an element's atoms differ by 0.05 e or more.", "A Bader charge is not an oxidation state: in a salt it's usually smaller, and in an alloy it also counts how the atoms share the space.", "Our own script averages the atoms' charges, and gives any maximum of the density on a bond between two like atoms of a non-metal or metalloid to those atoms.", "The remaining notes are on the crystal's structure and ground state.", "Without a U, the gap in r²SCAN+rVV10 of a compound with moments on an open d shell can be several times too narrow.", "r²SCAN+rVV10 can choose the wrong magnetic order, or give one to a crystal that really has none."], "caution": "Some of these results are doubtful; see the notes after them.", "values": {"mean_charges_e": null}, "structure": {"cell": {"a": 10.179, "b": 9.935, "c": 6.927, "beta": 96.14}, "sites": [["N", "4e", 0.1485, 0.1502, 0.9843], ["H", "4e", 0.0139, 0.2068, 0.3736], ["H", "4e", 0.1611, 0.7296, 0.4607], ["H", "4e", 0.1687, 0.6243, 0.2877], ["H", "4e", 0.2994, 0.0204, 0.0851], ["H", "4e", 0.3947, 0.057, 0.6017], ["Fe", "2a", 0, 0, 0], ["C", "4e", 0.1138, 0.2227, 0.4398], ["C", "4e", 0.1533, 0.5262, 0.9328], ["C", "4e", 0.1989, 0.1146, 0.4796], ["C", "4e", 0.2735, 0.125, 0.0575], ["C", "4e", 0.3268, 0.1393, 0.5655], ["C", "4e", 0.3642, 0.2278, 0.0976], ["O", "4e", 0.0696, 0.5459, 0.7881], ["O", "4e", 0.1407, 0.6355, 0.4178], ["O", "4e", 0.2016, 0.6186, 0.0438], ["Br", "4e", 0.4623, 0.6838, 0.2976]], "relaxed_in": "r²SCAN+rVV10", "starting_structure": "a measured one from the Crystallography Open Database"}, "ground_state": {"method": "r²SCAN+rVV10", "program": "our DFT code", "energy_above_hull_meV_per_atom": 238, "magnetic_order": "ferromagnetic", "kind_of_order_is_decided_in_this_method": false}, "notes_on_the_results": {"notes": ["A run for this analysis departs from the ground state's: the energy differs by over 25 meV per atom and a moment differs by 2.00 μB. So one of the two isn't converged, or they are in different states. For that reason its figures, which follow, don't count as the crystal's values.", "Bader charges, in e, as each element's mean: N −1.31, H +0.33, Fe +1.45, C +0.46, O −1.27 and Br −0.03.", "Where an element's atoms differ, their charges by site are: H1 +0.13, H2 +0.65, H3 +0.63, H4 +0.12, H5 +0.11, C1 +0.55, C2 +1.75, C3 +0.00, C4 +0.56, C5 +0.01 and C6 −0.09.", "The atoms' regions have mean volumes, in Å³, of: N 12.4, H 4.1, Fe 9.6, C 8.6, O 15.8 and Br 35.4.", "The remaining notes are on the crystal's structure and ground state.", "Its volume ends 5% smaller than in the measured structure from which it began. The calculation leaves out thermal and zero-point expansion.", "The magnetic order is undecided, since the lowest states are too close to rank with confidence."]}, "run_times": {"this_property": ["Our DFT code, r²SCAN+rVV10 single point with Bader charges (66 atoms, 60 k-points, spin-polarised): 5.2 min on 16 vCPUs (AMD EPYC)."]}}